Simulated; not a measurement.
{"formula": "NaFeTiTe3", "space_group": "P-1", "property": "effective masses", "method": {"name": "r²SCAN without spin–orbit coupling or phonons, as the bare bands' conductivity masses, averaged over each edge's carriers at 300 K", "program": "The DFT code and BoltzTraP2 26.3.1", "known_error": "We have no test on magnets, whose masses depend strongly on the functional."}, "notes": ["A carrier's mass is the harmonic mean over directions.", "The distance to the next band is the least at one k-point, among the states within 0.1 eV of the edge.", "Spin–orbit coupling on its heavy atoms can change the masses markedly.", "The moments are held in their order, which a real crystal may have lost at 300 K. Another order, even of nearly the same energy, can halve or double a heavy mass.", "The remaining notes are on the crystal's structure and ground state.", "r²SCAN's large moments can open a gap in a chalcogenide or pnictide of Fe, Co or Ni that is really a metal, as FeSe is, though a real gap may also be over twice as wide.", "r²SCAN can choose the wrong magnetic order, or give one to a crystal that really has none.", "r²SCAN puts the magnetic metals Cr, Fe and Co too low in energy beside many of their compounds, so this crystal's energy above the hull may be too high."], "caution": "Some of these results are doubtful; see the notes after them.", "structure": {"cell": {"a": 7.902, "b": 8.421, "c": 10.83, "alpha": 71.27, "beta": 69.33, "gamma": 89.58}, "sites": [["Na", "2i", 0.0035, 0.2383, 0.233], ["Na", "2i", 0.4912, 0.7564, 0.7684], ["Fe", "2i", 0.1512, 0.071, 0.9106], ["Fe", "2i", 0.2959, 0.906, 0.1095], ["Ti", "2i", 0.0365, 0.2956, 0.6809], ["Ti", "2i", 0.4369, 0.6839, 0.3361], ["Te", "2i", 0.101, 0.7287, 0.0369], ["Te", "2i", 0.1849, 0.4358, 0.3709], ["Te", "2i", 0.1911, 0.9175, 0.3595], ["Te", "2i", 0.3083, 0.0871, 0.6489], ["Te", "2i", 0.3083, 0.5553, 0.6355], ["Te", "2i", 0.4001, 0.2366, 0.9585]], "relaxed_in": "r²SCAN", "starting_structure": "a calculated one from the Open Quantum Materials Database"}, "values": {"electron_mass_mₑ": 1.8, "electron_masses_by_direction_mₑ": {"at 3° from a": 0.86, "at 3° from b": 2.1, "at 2° from the normal to the ab plane": 16}, "electron_density_of_states_mass_mₑ": 2.5, "effective_density_of_conduction_states_at_300_K_per_cm3": 1e+20, "distance_to_the_next_conduction_band_of_its_spin_eV": 0.02, "hole_mass_mₑ": 1.2, "hole_masses_by_direction_mₑ": {"at 2° from a": 0.46, "at 18° from [01−1]": 4.0, "at 21° from [1−1−1]": 13}, "hole_density_of_states_mass_mₑ": 3.7, "effective_density_of_valence_states_at_300_K_per_cm3": 1.8e+20, "distance_to_the_next_valence_band_of_its_spin_eV": 0.01}, "ground_state": {"method": "r²SCAN", "program": "dft", "energy_above_hull_meV_per_atom": 14, "magnetic_order": "antiferromagnetic"}, "notes_on_the_results": {"notes": ["The gap of these bands, 0.28 eV, is well under HSE06's, 0.71, but HSE06 can overstate the gaps of such compounds, so either may be the nearer.", "The real crystal may be a metal, without these band edges.", "The magnetic cell is twice as large as the crystal's primitive cell. That folds the bands, so the next band can be the same one, brought from another wavevector.", "A check of the slopes at some points suggests that the interpolation makes the holes about 9% too heavy.", "The remaining notes are on the crystal's structure and ground state.", "The crystal's relaxation began in space group P2_1/m with 12 atoms in the primitive cell, and didn't keep that symmetry.", "The ground state's band edges weren't searched for again with spin–orbit coupling, so its gap with that may be too wide."]}, "run_times": {"this_property": ["r²SCAN single point with band energies, 11 runs (48 atoms, 48 k-points, spin-polarised): from 89 s (bands at 1 k-point) to 30 min (bands at 198 k-points) on 16 vCPUs (Intel Xeon), summing to 2.1 h.", "BoltzTraP2, band interpolation and Boltzmann transport (48 atoms, 28 bands, 727 irreducible k-points): 21 s on 4 vCPUs (AMD EPYC).", "Together these used 34 vCPU-hours."]}}